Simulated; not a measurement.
{"formula": "Cs3TlHg2Br8", "space_group": "P-3m1", "property": "electric field gradients and quadrupole couplings", "method": {"name": "r²SCAN+rVV10", "program": "dft", "known_error": "These runs use's own PAW data, which differ from the ground state's."}, "notes": ["The gradients are for atoms at rest. Vzz is the tensor's principal value of largest size. A coupling is the size of eQVzz/h, for the isotope's tabulated quadrupole moment Q (Stone, IAEA, INDC(NDS)-0833, 2021). A site's number counts its element's sites in the structure's order.", "Spin–orbit coupling is left out, which can move the gradients at and beside Tl and Hg. In our tests it moved some heavy elements' by next to nothing, and Bi's in Bi₂Se₃ by over half.", "We haven't compared a gradient at Tl and Hg with measurement, so the known error doesn't cover it.", "The remaining notes are on the crystal's structure and ground state.", "Without spin–orbit coupling, the gap in r²SCAN+rVV10 of a halide of Tl or Pb is typically about 10% too narrow."], "structure": {"cell": {"a": 7.917, "c": 10.379}, "sites": [["Cs", "1a", 0, 0, 0], ["Cs", "2d", "1/3", "2/3", 0.4056], ["Tl", "1b", 0, 0, 0.5], ["Hg", "2d", "1/3", "2/3", 0.8316], ["Br", "2d", "1/3", "2/3", 0.0742], ["Br", "6i", 0.1663, 0.8337, 0.7]], "relaxed_in": "r²SCAN+rVV10", "starting_structure": "a calculated one from the Alexandria database"}, "values": {"sites": {"Cs1": {"Vzz_1e21_V_per_m2": -5.87, "asymmetry": 0.0, "isotope": "133Cs", "quadrupole_coupling_size_MHz": 0.487, "highest_NQR_line_MHz": 0.104}, "Cs2": {"Vzz_1e21_V_per_m2": -4.53, "asymmetry": 0.0, "isotope": "133Cs", "quadrupole_coupling_size_MHz": 0.376, "highest_NQR_line_MHz": 0.081}, "Tl": {"Vzz_1e21_V_per_m2": -6.68, "asymmetry": 0.0}, "Hg": {"Vzz_1e21_V_per_m2": -19.3, "asymmetry": 0.0, "Vzz_axis": "along c (towards a neighbouring Br)", "isotope": "201Hg", "quadrupole_coupling_size_MHz": 181, "highest_NQR_line_MHz": 90.3}, "Br1": {"Vzz_1e21_V_per_m2": 40.1, "asymmetry": 0.0, "isotope": "79Br", "quadrupole_coupling_size_MHz": 299, "highest_NQR_line_MHz": 150}, "Br2": {"Vzz_1e21_V_per_m2": 26.5, "asymmetry": 0.05, "isotope": "79Br", "quadrupole_coupling_size_MHz": 198, "highest_NQR_line_MHz": 98.9}}}, "ground_state": {"method": "r²SCAN+rVV10", "program": "dft", "energy_above_hull_meV_per_atom": 55, "magnetic_order": "none"}, "run_times": {"this_property": ["r²SCAN+rVV10 single point with electric field gradients (14 atoms, 100 k-points): 26 s on 4 vCPUs (Intel Xeon)."]}}